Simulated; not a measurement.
{"formula": "K2CeAcSe4", "space_group": "P2/m", "property": "altermagnetism and spin splitting", "method": {"name": "r²SCAN+rVV10", "program": "dft", "known_error": "Its classing of a given order agreed with a second analysis for all 137 antiferromagnets in our tests, so it is as sure as the calculated order and structure."}, "notes": ["These values belong to the calculated collinear order, which may well not be the real one, and another order would have others.", "The values leave out spin–orbit coupling.", "The remaining notes are on the crystal's structure and ground state.", "r²SCAN leaves the 4f electron of trivalent Ce at the Fermi level, which can make an insulator a metal. A partly filled 4f shell has several states in r²SCAN, and a calculation can end in one that is up to 0.1 eV per atom above the lowest.", "r²SCAN+rVV10 can choose the wrong magnetic order, or give one to a crystal that really has none."], "caution": "The crystal's structure or ground state is in some doubt; see the notes after the results.", "structure": {"cell": {"a": 7.731, "b": 4.46, "c": 7.982, "beta": 108.89}, "sites": [["K", "1a", 0, 0, 0], ["K", "1e", 0.5, 0.5, 0], ["Ce", "1f", 0, 0.5, 0.5], ["Ac", "1g", 0.5, 0, 0.5], ["Se", "2m", 0.2301, 0, 0.7154], ["Se", "2n", 0.2504, 0.5, 0.2796]], "relaxed_in": "r²SCAN+rVV10", "starting_structure": "a calculated one from the Alexandria database"}, "values": {"is_altermagnet": false, "largest_spin_moment_within_a_sphere_μB": 1.02}, "ground_state": {"method": "r²SCAN+rVV10", "program": "dft", "energy_above_hull_meV_per_atom": 6, "magnetic_order": "antiferromagnetic", "kind_of_order_is_decided_in_this_method": false}, "notes_on_the_results": {"notes": ["In the calculated order, spins are opposed in all of the Ce–Ce pairs at 4.46 Å. The real crystal's pattern can be another.", "It isn't an altermagnet, since a translation takes one spin's atoms to the other's, which makes the two spins' bands the same at every k-point. None of the orders that were searched is one.", "The remaining notes are on the crystal's structure and ground state.", "The magnetic order is undecided, since the lowest states are too close to rank with confidence.", "The gap depends on the order: in r²SCAN+rVV10 and on the same k-points, another state, with a net moment of 1.0 μB per formula unit, has a gap that is 0.08 eV narrower.", "Beside the open 4f shell of trivalent Ce, the gap in r²SCAN+rVV10 usually opens at the 4f levels, and one of this size was typically a third of HSE06's in our tests."]}}